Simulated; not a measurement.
{"formula": "CaO2", "space_group": "I4/mmm", "property": "shifts of the vibrations at Γ with pressure", "method": {"name": "harmonic modes at Γ, from force constants by perturbation theory in r²SCAN, in cells with 2% less and more volume, with the shape and atoms relaxed", "program": "The DFT code, with our own scripts for the modes and their slopes", "known_error": "In our tests on 14 insulators without moments, half of 62 measured slopes, all under 10 cm⁻¹ per GPa, were met within 0.4, and nine in ten within 1.1."}, "notes": ["Those differ slightly, which adds to the error of any difference between the runs, and can by itself fail a check.", "A Grüneisen parameter is −d ln ν/d ln V, and a slope is that times the frequency over the bulk modulus, both at zero pressure and 0 K.", "A line whose frequency is imaginary or zero is given no shift.", "In our tests, two codes' Grüneisen parameters differed by up to 0.15 for lines above 170 cm⁻¹, and mostly by up to 0.4 for those from 90 to 150, and none under 90 was compared. For a line near 90 cm⁻¹ that pressure softens fast, they were −5.9 and −4.4.", "Polar modes are taken at their transverse frequencies.", "A negative frequency is an imaginary one.", "Wavevectors q are in the reciprocal axes of the conventional cell.", "The remaining notes are on the crystal's structure and ground state.", "A real form can lie above another if it is made at high pressure or temperature. DFT can also misrank two forms, as r²SCAN puts rutile above anatase, and hcp Co above bcc.", "The gap in r²SCAN is typically 20 to 30% too narrow, by our tests."], "caution": "Some of these results are doubtful; see the notes after them.", "values": {"highest_mode_slope_cm-1_per_GPa": null, "highest_mode_gruneisen_parameter": null, "least_gruneisen_parameter_of_modes_from_50_cm-1": null, "modes": [{"frequency_cm-1": -65, "symmetry": "Eg", "allowed_in": "Raman", "gruneisen_parameter": null, "slope_cm-1_per_GPa": null, "kinetic_energy_and_motion": "O 100%; turns O₂ groups"}, {"frequency_cm-1": 131, "symmetry": "A2u", "allowed_in": "infrared", "gruneisen_parameter": null, "slope_cm-1_per_GPa": null, "kinetic_energy_and_motion": "O 56%, Ca 44%; shifts O₂ groups"}, {"frequency_cm-1": 263, "symmetry": "Eu", "allowed_in": "infrared", "gruneisen_parameter": null, "slope_cm-1_per_GPa": null, "kinetic_energy_and_motion": "O 56%, Ca 44%; shifts O₂ groups"}, {"frequency_cm-1": 922, "symmetry": "A1g", "allowed_in": "Raman", "gruneisen_parameter": null, "slope_cm-1_per_GPa": null, "kinetic_energy_and_motion": "O 100%; stretches O–O"}], "bulk_modulus_GPa": 73, "percent_change_of_axes_for_1_percent_of_volume": {"a": 0.13, "c": 0.75}}, "structure": {"cell": {"a": 3.268, "c": 6.735}, "sites": [["Ca", "2a", 0, 0, 0], ["O", "4e", 0, 0, 0.389]], "relaxed_in": "r²SCAN", "starting_structure": "a calculated one from the Materials Project"}, "ground_state": {"method": "r²SCAN", "program": "dft", "energy_above_hull_meV_per_atom": 80, "magnetic_order": "none"}, "notes_on_the_results": {"notes": ["An imaginary frequency means that in r²SCAN the crystal would distort along that vibration. Moving the atoms along the vibration at 65i cm⁻¹ would lower the space group to C2/m, or further, depending on how its components are combined.", "No shift counts as a value, since the structure is unstable as calculated.", "Its harmonic spectrum, by frozen waves, has a mode of 134i cm⁻¹ at q = (1/2, 0, 1/2), so the crystal may distort at 0 K, and all of this is for the undistorted structure.", "The remaining notes are on the crystal's structure and ground state.", "The crystal lies 80 meV per atom above another structure of this formula, one from OQMD in space group C2/c."]}, "run_times": {"this_property": ["r²SCAN relaxation in a fixed cell, 5 runs (3 atoms, 1,024 k-points): from 7 s (2 steps) to 8 s (3 steps) on 4 vCPUs (AMD EPYC), summing to 36 s.", "r²SCAN DFPT Γ-point phonons with their ground state, 2 runs (3 atoms, 245 k-points): 8 s each on 4 vCPUs (AMD EPYC).", "r²SCAN DFPT Γ-point phonons with their ground state (3 atoms, 245 k-points): 10 s on 4 vCPUs (AMD EPYC).", "Together these used 4.1 vCPU-minutes."]}}